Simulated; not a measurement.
{"formula": "Ta2NbIn", "space_group": "P4/mmm", "property": "optical response and colour of a metal", "method": {"name": "r²SCAN", "program": "dft", "known_error": "In our tests on 21 metals, its reflectance near 633 nm missed the measured one by 4 percentage points in the median, but by 19 to 28 in copper, TiN and AuAl₂, and in an earlier test by 38 in VN."}, "notes": ["The spectrum is that of independent particles, without local fields or spin–orbit coupling. The free electrons' damping isn't calculated, but taken as 0.1 eV. The transitions between bands are smeared by 0.1 eV, and their lifetimes, which would smooth peaks and dips, are left out.", "A reflectance is a flat surface's at normal incidence, and the colour is that of its mirror reflection in daylight. They and ε are means over polarisations. The film is free-standing and has that mean ε, and the sunlight is AM1.5G. The sphere is far smaller than the wavelength, and a value for a range is a mean over photon energy.", "The lowest plasmon is taken as the first energy at which ε₁ rises through zero with an ε₂ under 2, or under 5 if that zero is sharp. The strongest peak of energy loss can lie far higher. Over 8 eV ε₁ often grazes zero, so the plasmon can be many eV wide, and another zero could have counted. Its energy hasn't been tested against measurement."], "structure": {"cell": {"a": 4.495, "c": 3.672}, "sites": [["Ta", "2e", 0, 0.5, 0.5], ["Nb", "1a", 0, 0, 0], ["In", "1c", 0.5, 0.5, 0]], "relaxed_in": "r²SCAN", "starting_structure": "a calculated one from the Alexandria database"}, "values": {"unscreened_plasma_energy_of_free_electrons_eV": 3.8, "least_unscreened_plasma_energy_over_polarisations_eV": 3.45, "polarisation_of_plasmon_and_onset": "along c", "lowest_plasmon_eV": 19.31, "interband_onset_eV": null, "reflectance_percent": {"450 nm": 55, "550 nm": 55, "633 nm": 56, "650 nm": 56}, "permittivity_at_633_nm": {"ε1": 4.5, "ε2": 26}, "interband_ε2": {"0.5 eV": 47, "0.75 eV": 38, "1 eV": 37, "1.25 eV": 38, "1.5 eV": 35, "2 eV": 26, "3 eV": 19, "5 eV": 8.8}, "colour_CIELAB": {"L*": 79, "a*": 0, "b*": 0, "C*": 0}, "sunlight_absorbed_by_an_opaque_piece_percent": 41, "daylight_through_a_10_nm_film_percent": 17, "width_of_hyperbolic_range_eV": 0.0, "absorption_of_a_small_sphere_in_water_um2_per_um3": {"400 to 700 nm": 11, "700 to 1350 nm": 3.9}, "mean_interband_ε2_from_800_to_2500_nm": 39}, "ground_state": {"method": "r²SCAN", "program": "dft", "energy_above_hull_meV_per_atom": 72, "magnetic_order": "none"}, "notes_on_the_results": {"notes": ["The free electrons' plasma energy is 3.80 eV (3.5 across c and 4.4 along c). The plasmon is given for light polarised along c, where the crystal conducts best. That polarisation's ε₁ first rises through zero at 0.79 eV, but with an ε₂ of 34 that is too damped to count as a plasmon. The lowest zero that is sharp, or has little loss, is the plasmon at 19.31 eV.", "Up to 8 eV, the mean ε₂ of the transitions between bands has a local peak of 8.1 at 6.6 eV. For light polarised along c, the ε₂ of the transitions between bands is already over 1 at 0.3 eV, the lowest energy that is looked at, so no onset is given. A clear window, in which it stays under 1 just above the plasmon, is looked for only where the plasmon lies under 5 eV.", "At 633 nm, by axis, ε is 7.0 + 26i across c and −0.58 + 26i along c. Depending on the polarisation, it reflects 55% across c and 58% along c, a contrast of 4 points by the unrounded values.", "The absorption of a small sphere of it in water has no strong, clear peak between 0.5 and 5 eV, but rises to 61 μm² per μm³ by 5 eV. The sphere's plasmon needs ε₁ near −3.5 and a small ε₂.", "From 1.56 eV to 2.14 eV, ε₁ is negative for one polarisation and positive for another, and that is the widest of several such stretches. But to count as hyperbolic it has to be larger in size than ε₂ in both, and no such range is 0.05 eV wide. Within that stretch it comes nearest at 1.68 eV, where ε is 2.9 + 27i across c and −1.7 + 32i along c."]}, "run_times": {"this_property": ["r²SCAN single point with independent-particle optics (4 atoms, 768 k-points, 384-point k-mesh for the optics, 65 bands, k·p interpolation between the k-points): 38 s on 4 vCPUs (Intel Xeon)."]}}